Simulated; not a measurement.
{"formula": "C12H11ClN4O2", "space_group": "P-1", "property": "effective masses", "method": {"name": "r²SCAN+rVV10 without spin–orbit coupling or phonons, as the bare bands' conductivity masses, averaged over each edge's carriers at 300 K", "program": "The DFT code and BoltzTraP2 26.3.1"}, "notes": ["A carrier's mass is the harmonic mean over directions.", "The distance to the next band is the least at one k-point, among the states within 0.1 eV of the edge.", "Coordinates of k are in the reciprocal axes of the conventional cell.", "The remaining notes are on the crystal's structure and ground state.", "In a crystal of molecules, the gap in r²SCAN+rVV10 was typically 35 to 45% narrower than by G₀W₀ in our tests."], "structure": {"cell": {"a": 6.533, "b": 7.211, "c": 12.919, "alpha": 98.35, "beta": 98.07, "gamma": 90.51}, "sites": [["C", "2i", 0.0296, 0.2703, 0.4802], ["C", "2i", 0.0633, 0.1866, 0.2958], ["C", "2i", 0.1279, 0.9102, 0.7211], ["C", "2i", 0.1424, 0.2739, 0.3979], ["C", "2i", 0.1438, 0.6967, 0.1179], ["C", "2i", 0.1647, 0.8192, 0.5393], ["C", "2i", 0.1747, 0.1976, 0.207], ["C", "2i", 0.244, 0.9123, 0.6388], ["C", "2i", 0.2886, 0.4708, 0.7379], ["C", "2i", 0.3491, 0.7698, 0.1017], ["C", "2i", 0.3645, 0.5858, 0.8402], ["C", "2i", 0.4229, 0.2191, 0.0371], ["H", "2i", 0.0203, 0.7644, 0.0721], ["H", "2i", 0.0884, 0.338, 0.559], ["H", "2i", 0.1115, 0.1207, 0.1303], ["H", "2i", 0.1318, 0.7296, 0.2017], ["H", "2i", 0.1211, 0.5468, 0.0907], ["H", "2i", 0.1354, 0.4137, 0.7414], ["H", "2i", 0.1908, 0.9806, 0.7994], ["H", "2i", 0.2923, 0.3455, 0.4116], ["H", "2i", 0.2826, 0.5561, 0.6745], ["H", "2i", 0.3953, 0.9811, 0.6533], ["H", "2i", 0.3921, 0.3556, 0.7214], ["O", "2i", 0.281, 0.1141, 0.9926], ["O", "2i", 0.4657, 0.8699, 0.1686], ["N", "2i", 0.2744, 0.5991, 0.924], ["N", "2i", 0.3421, 0.2994, 0.223], ["N", "2i", 0.4037, 0.7169, 0.0008], ["N", "2i", 0.4531, 0.3089, 0.1421], ["Cl", "2i", 0.3089, 0.8082, 0.4355]], "relaxed_in": "r²SCAN+rVV10", "starting_structure": "a measured one from the Crystallography Open Database"}, "values": {"electron_mass_mₑ": 9.6, "electron_masses_by_direction_mₑ": {"at 4° from [11−1]": 4.0, "at 25° from the normal to the bc plane": 29, "at 29° from [011]": 38}, "electron_density_of_states_mass_mₑ": 11, "effective_density_of_conduction_states_at_300_K_per_cm3": 9.3e+20, "conduction_bottom_at": "near k = (0.42, 0.32, 0.16)", "distance_to_the_next_conduction_band_eV": 0.0, "hole_mass_mₑ": 3.2, "hole_masses_by_direction_mₑ": {"at 9° from [11−1]": 1.2, "at 16° from the normal to the ac plane": 9.3, "at 26° from the normal to the bc plane": 42}, "hole_density_of_states_mass_mₑ": 7.2, "effective_density_of_valence_states_at_300_K_per_cm3": 4.9e+20, "valence_top_at": "near k = (0.2, 0.04, −0.19)", "distance_to_the_next_valence_band_eV": 0.05}, "ground_state": {"method": "r²SCAN+rVV10", "program": "dft", "energy_above_hull_meV_per_atom": 301, "magnetic_order": "none"}, "notes_on_the_results": {"notes": ["The conduction band comes within 0.02 eV of its bottom at the zone-boundary point k = (0.5, 0, 0) too.", "The valence band comes within 0.02 eV of its top at the zone-boundary point k = (0.5, 0, 0) too.", "The remaining notes are on the crystal's structure and ground state.", "Its volume ends 6% smaller than in the measured structure from which it began. The calculation leaves out thermal and zero-point expansion."], "on_the_method": {"known_error": "We have no test on crystals of molecules or on bands as narrow as its electrons' and holes', whose masses depend strongly on the functional, and whose real carriers often hop as small polarons."}}, "run_times": {"this_property": ["r²SCAN+rVV10 single point with band energies, 6 runs (60 atoms, 24 k-points): from 21 s (bands at 2 k-points) to 2.9 min (bands at 320 k-points) on 16 vCPUs (Intel Xeon), summing to 7.7 min.", "BoltzTraP2, band interpolation and Boltzmann transport (60 atoms, 6 bands, 567 irreducible k-points): 10 s on 4 vCPUs (AMD EPYC).", "Together these used 2.1 vCPU-hours."]}}